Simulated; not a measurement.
{"compound": "Gd(hmds)(C10H9)2", "formula": "C26H36GdNSi2", "g_per_mol": 576.0, "ligands_with_charges_guessed_from_their_bond_lengths": {"hmds": "C[Si](C)(C)[N-][Si](C)(C)C, bound by 1 N", "C10H9": "Cc1cc2cccc[c-]2c1, bound by 5 C"}, "crystal": "The start is a measured structure (at 90 K, Tardif and Kaita, 2008, doi:10.1039/b801707g; COD 7003965). As it's used here, it's in P2_1/c and is made of molecules, with 4 C26H36GdNSi2 in a primitive cell.", "method": "Plane-wave PAW DFT in VASP 6.6.1, at 520 eV, without spin–orbit coupling. rev-vdW-DF2 relaxed the crystal, with its cell and in its starting symmetry unless a mode at Γ proved clearly unstable, and the free molecule. r²SCAN-D4, r²SCAN+rVV10 and, in all but the dearest crystals, PBE0-D4 are single points on those structures. The compound is taken to stay this crystal and to evaporate whole: melting, other crystal forms, the loss of a ligand and decomposition weren't calculated, so a value doesn't show that it can be sublimed. Each molecule is in a cube that keeps it over 9 Å from its images, with a dipole correction. The crystal's k-mesh is 2×1×1 for its energies, in a primitive cell of 10.9×15.0×15.3 Å, and repeats over at least 10.5 Å for its relaxation. PBE0's exact exchange is cut off at 7 Å in both phases. No larger or smaller molecule was tried in the vapour. Its vibrations weren't calculated, so it has no vapour pressure, and the crystal's stability is untested.", "known_errors": ["In a check against measurements, rev-vdW-DF2 met our marks for enthalpies and temperatures, but missed our mark for changes between like compounds. They're mostly halides, carbonyls, cyclopentadienyls and β-diketonates, with no amide or alkoxide. Some vibrations, single points and gases' shapes were redone after its first scores.", "On 69 measured crystals the enthalpy's mean error was 13% in rev-vdW-DF2, 13% in r²SCAN-D4, 19% in r²SCAN+rVV10 and 11% in PBE0-D4, with biases of +8%, +3%, +17% and +3%. Part of that is the measurements', as two of one compound differ by 13% on average, in the 39 that have several. In rev-vdW-DF2 the change between 92 like pairs was off by 14 kJ/mol (81% of its mean size), with the right sign in 40 of the 53 changes of 10 kJ/mol or more.", "On 29, the kelvins at which a measured pressure is reached were off by 8%, 12%, 8% and 12%, in that order of methods, and the pressures by a mean 1.0, 1.6, 1.0 and 1.7 powers of ten. For the 16 metal-organics, hypothetical packings included, log10 of the calculated pressure over the measured one averaged +1.2, +1.9, +0.1 and +2.4, and 9 M(acac)3's entropies of sublimation were 12 to 20% too high, which r²SCAN+rVV10's high enthalpies offset.", "Hypothetical packings were off by 24% in 25 enthalpies and 15% in 6 temperatures, in rev-vdW-DF2. The worst temperature, ZrBr4's, was off by -44%.", "A second DFT program, our DFT code, repeated 44 early crystals' static energies on the same structures. It differed by a mean 1.5% in r²SCAN+rVV10, but was always lower in rev-vdW-DF2: by 4 to 7% for compounds with carbon, and by up to 18% for halides.", "In small crystals, 680 eV (six tested) or finer grids (five) moved the static energies by 0.6% at most. Another 3 Å on the least vacuum and the mesh's least repeat (eleven) moved them by up to 0.3%, or 2% in SbI3. A larger cell for the vibrations moved six crystals' entropies by up to 1.6%, and their lowest optical modes by up to 7%, but in 39 whose first cell had forces of over 0.04 eV/Å it moved the entropy by up to 6%, and in 17 of those a low mode by 10 to 58%. ", "For a random 30 early molecules of over 35 atoms, a longer search of the gas's shapes, from another seed, gained at most 0.6 kJ/mol (0.3% of the static energy). "], "spin": {"net_unpaired_electrons": "0", "about": "No other spin of the crystal's own molecule was calculated. The 4f shell of Gd is held in the core, and isn't counted."}, "sublimation": [{"change": "Gd(hmds)(C10H9)2, crystal → Gd(hmds)(C10H9)2, gas", "static_energy_kJ_per_mol": {"rev-vdW-DF2": 148.9, "r²SCAN-D4": 132.0, "r²SCAN+rVV10": 151.9, "PBE0-D4": 129.5, "range": "22.4 kJ/mol, 16% of their mean size"}, "enthalpy_at_298_K_kJ_per_mol_guessed_as_2RT_less": {"rev-vdW-DF2": 143.9, "r²SCAN-D4": 127.0, "r²SCAN+rVV10": 146.9, "PBE0-D4": 124.6, "range": "22.3 kJ/mol, 16% of their mean size"}}], "parts_of_the_first_static_energy_kJ_per_mol": {"parting_the_rigid_molecules_in_rev-vdW-DF2": 153.9, "their_relaxing_in_the_gas_in_rev-vdW-DF2": -5.0, "the_D4_term_of_r²SCAN-D4": 97.7, "the_D4_term_of_PBE0-D4": 154.4}, "in_rev-vdW-DF2": {"mean_bonds_Å": {"measured": {"Gd–N": 2.25, "Gd–C": 2.71}, "relaxed_crystal": {"Gd–N": 2.244, "Gd–C": 2.701}, "gas": {"Gd–N": 2.248, "Gd–C": 2.701}}, "crystal": {"density_g_per_cm3": 1.526, "short_contacts_between_molecules_Å": {"H···H": 2.04, "C···H": 2.78, "C···C": 3.44}, "space_group": "P2_1/c", "hall_symbol": "-P 2ybc", "cell_Å_and_degrees": [10.904, 15.322, 18.323, 90.0, 124.997, 90.0], "fractional_sites": "Gd 0.0638 0.7903 0.6778; Si 0.3177 0.6169 0.7044; Si 0.3322 0.8077 0.6646; N 0.2488 0.7221 0.6809; C 0.4323 0.8969 0.9148; C 0.3275 0.9646 0.8925; C 0.6437 0.9121 0.5891; C 0.7115 0.9765 0.5679; C 0.3882 0.8103 0.8967; C 0.1771 0.9465 0.8512; C 0.6689 0.8241 0.5856; C 0.8022 0.9538 0.5405; C 0.8835 0.6598 0.7670; C 0.9355 0.6591 0.4713; C 0.4832 0.6029 0.8241; C 0.3833 0.5804 0.6334; C 0.1695 0.5376 0.6851; C 0.5395 0.8197 0.7520; C 0.2977 0.8078 0.5516; C 0.1547 0.7086 0.8288; C 0.9836 0.8188 0.7906; C 0.8080 0.7148 0.5466; C 0.9021 0.8197 0.5011; C 0.2356 0.7891 0.8560; C 0.1277 0.8585 0.8321; C 0.7611 0.7983 0.5582; C 0.8244 0.8643 0.5320; C 0.0020 0.7269 0.7925; C 0.8852 0.7287 0.5060; C 0.2426 0.9130 0.6724; H 0.5496 0.9139 0.9459; H 0.3674 0.0320 0.9076; H 0.5707 0.9329 0.6088; H 0.6876 0.0451 0.5706; H 0.4702 0.7589 0.9142; H 0.0970 0.9988 0.8348; H 0.6155 0.7750 0.6020; H 0.8503 0.0044 0.5216; H 0.8495 0.6621 0.8133; H 0.9245 0.5933 0.7699; H 0.7810 0.6702 0.6996; H 0.8822 0.6685 0.3995; H 0.9043 0.5937 0.4804; H 0.0576 0.6606 0.5041; H 0.5779 0.6452 0.8411; H 0.5237 0.5348 0.8364; H 0.4556 0.6174 0.8721; H 0.2944 0.5840 0.5613; H 0.4226 0.5121 0.6493; H 0.4783 0.6201 0.6461; H 0.1380 0.5490 0.7318; H 0.0673 0.5411 0.6167; H 0.2119 0.4701 0.6961; H 0.5655 0.8232 0.8196; H 0.5830 0.8794 0.7405; H 0.6015 0.7638 0.7502; H 0.3511 0.7510 0.5435; H 0.3423 0.8669 0.5404; H 0.1773 0.8036 0.4977; H 0.2029 0.6437 0.8398; H 0.8789 0.8529 0.7655; H 0.7750 0.6512 0.5567; H 0.9563 0.8505 0.4728; H 0.1219 0.9241 0.6199; H 0.2972 0.9674 0.6618; H 0.2668 0.9256 0.7390"}, "gas": {"Gd(hmds)(C10H9)2": {"search": "The learned potential OrbMol-v2 relaxed 32 shaken starts, with any groups turned, and no other isomer tried. DFT relaxed the shape that it has in the crystal's start, and the potential's lowest. They ended within 0.3 kJ/mol.", "ligand_atoms_at_bonding_distance": "Gd has 10 C and 1 N", "dipole_D": 1.22, "structure_Å": "Gd 0.165 -0.317 0.055; Si -1.851 1.896 -2.011; Si -2.047 1.617 1.029; N -1.433 1.161 -0.507; C 2.051 3.036 1.878; C 2.627 1.984 2.637; C 2.304 -3.968 0.999; C 1.707 -3.631 2.237; C 1.740 2.869 0.539; C 2.902 0.754 2.064; C 1.680 -3.665 -0.200; C 0.453 -3.040 2.291; C 2.534 -0.984 -2.741; C -2.969 -1.848 -1.328; C -1.042 3.588 -2.243; C -3.715 2.164 -2.179; C -1.306 0.798 -3.449; C -2.017 3.465 1.389; C -3.781 0.982 1.410; C 1.858 1.150 -1.425; C 2.819 -0.552 -0.194; C -0.478 -2.595 -1.222; C -1.540 -2.247 0.795; C 2.034 1.635 -0.091; C 2.631 0.559 0.685; C 0.416 -3.036 -0.187; C -0.237 -2.777 1.083; C 2.385 -0.169 -1.491; C -1.702 -2.204 -0.612; C -0.872 0.825 2.337; H 1.847 3.992 2.365; H 2.855 2.152 3.692; H 3.274 -4.469 0.994; H 2.234 -3.865 3.165; H 1.293 3.684 -0.035; H 3.349 -0.051 2.653; H 2.154 -3.927 -1.150; H -0.017 -2.826 3.254; H 3.498 -0.759 -3.229; H 1.742 -0.765 -3.474; H 2.521 -2.063 -2.529; H -3.771 -2.553 -1.053; H -2.838 -1.899 -2.418; H -3.311 -0.834 -1.070; H -1.345 4.288 -1.448; H -1.339 4.032 -3.208; H 0.058 3.529 -2.229; H -4.276 1.220 -2.082; H -3.958 2.597 -3.164; H -4.097 2.860 -1.414; H -0.234 0.551 -3.398; H -1.868 -0.149 -3.473; H -1.479 1.311 -4.410; H -1.007 3.882 1.257; H -2.342 3.669 2.423; H -2.700 4.008 0.715; H -4.520 1.436 0.730; H -4.080 1.233 2.441; H -3.853 -0.111 1.292; H 1.480 1.723 -2.269; H 3.264 -1.508 0.073; H -0.320 -2.708 -2.295; H -2.314 -2.024 1.528; H -0.844 -0.283 2.397; H -1.281 1.116 3.319; H 0.157 1.231 2.334"}}}, "run_times": ["r²SCAN single point on a molecule, to choose its spin, in VASP (66 atoms): 91 s on 16 vCPUs (Intel Xeon).", "rev-vdW-DF2 relaxation of a crystal and its cell in VASP (264 atoms): 2,575 s on 32 vCPUs (AMD EPYC).", "single points on a crystal, up to r²SCAN+rVV10, in VASP (264 atoms): 911 s on 32 vCPUs (Intel Xeon).", "single points on a crystal, up to PBE0, in VASP (264 atoms): 3,370 s on 32 vCPUs (AMD EPYC).", "rev-vdW-DF2 single point on a molecule in its crystal's shape, in VASP (66 atoms): 170 s on 16 vCPUs (Intel Xeon).", "a search of a molecule's shapes, with the learned potential OrbMol-v2 (66 atoms): 508 s on 8 vCPUs (AMD EPYC).", "rev-vdW-DF2 relaxation of a molecule in VASP, 2 runs (66 atoms): 1,639 to 2,261 s each on 16 vCPUs (AMD EPYC, Intel Xeon).", "single points on a molecule, up to r²SCAN+rVV10, in VASP (66 atoms): 448 s on 16 vCPUs (Intel Xeon).", "single points on a molecule, up to PBE0, in VASP (66 atoms): 334 s on 16 vCPUs (Intel Xeon)."]}